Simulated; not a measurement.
{"formula": "C12H9I2N3Pb", "space_group": "Cc", "property": "surface energy and band edges", "of": {"face": "(2 0 -1)", "terminations": ["I (out of C2HI), with H at 2.19 Å, H at 2.30 Å, C2HI at 2.47 Å, C2NH2 at 2.76 Å, C2N at 3.02 Å, Pb at 3.21 Å, C2N at 3.37 Å, CH at 3.53 Å, CH at 3.65 Å, 2 C (out of C2I) at 3.89 Å and H at 4.05 Å beneath it as cut", "I (out of C2I), with H at 2.21 Å, H at 2.32 Å, C2I at 2.46 Å, CH at 2.72 Å, CH at 2.84 Å, C2N at 3.00 Å, Pb at 3.16 Å, C2N at 3.35 Å, C2NH2 at 3.60 Å, C2H (out of C2HI) at 3.88 Å and H at 4.07 Å beneath it as cut"]}, "method": {"name": "r²SCAN+rVV10 on a slab", "program": "dft"}, "notes": ["The cut isn't flat, but goes round some atoms.", "The cut breaks 1.4 Pb–I (3.36 to 3.38 Å) bonds per nm², besides 3.4 H–I (2.78 to 3.12 Å) contacts, for the two new faces together.", "The slab's two sides differ, so its energy and stress are their means, and any pair of numbers is in the order of the terminations.", "The slab is bare and stoichiometric. A learned potential (PET-OMat) chose its cut and starting positions, from which r²SCAN+rVV10 relaxed it, with its middle held.", "The values leave out spin–orbit coupling."], "caution": "Some of these results are doubtful; see the notes after them.", "values": {"mean_surface_energy_J_per_m2": null, "ionisation_energy_eV": null, "electron_affinity_eV": null}, "structure": {"cell": {"a": 9.89, "b": 19.403, "c": 8.159, "beta": 115.74}, "sites": [["Pb", "4a", 0.0049, 0.0427, 0.0054], ["C", "4a", 0.0188, 0.3407, 0.0823], ["C", "4a", 0.0345, 0.7869, 0.5939], ["C", "4a", 0.057, 0.277, 0.1857], ["C", "4a", 0.1179, 0.2752, 0.3765], ["C", "4a", 0.1369, 0.1529, 0.3661], ["C", "4a", 0.1574, 0.2132, 0.4671], ["C", "4a", 0.339, 0.2935, 0.0269], ["C", "4a", 0.365, 0.353, 0.1338], ["C", "4a", 0.3749, 0.2303, 0.1101], ["C", "4a", 0.4371, 0.2258, 0.302], ["C", "4a", 0.4656, 0.289, 0.3989], ["C", "4a", 0.4669, 0.1624, 0.3953], ["N", "4a", 0.0326, 0.4014, 0.1683], ["N", "4a", 0.0765, 0.1529, 0.1861], ["N", "4a", 0.4277, 0.3506, 0.3138], ["H", "4a", 0.0097, 0.4456, 0.0964], ["H", "4a", 0.0824, 0.4064, 0.3048], ["H", "4a", 0.1355, 0.3224, 0.4546], ["H", "4a", 0.171, 0.1033, 0.4335], ["H", "4a", 0.2046, 0.2101, 0.6141], ["H", "4a", 0.2898, 0.2991, 0.8803], ["H", "4a", 0.3328, 0.4034, 0.0711], ["H", "4a", 0.3541, 0.1831, 0.0313], ["H", "4a", 0.4425, 0.115, 0.3171], ["I", "4a", 0.2585, 0.0444, 0.862], ["I", "4a", 0.2531, 0.4469, 0.6624]], "relaxed_in": "r²SCAN+rVV10", "starting_structure": "a measured one from the Crystallography Open Database", "slab": {"atoms": 270, "thickness_A": 24.3, "surface_cell": {"a": 12.25, "b": 12.25, "gamma": 104.7}}}, "ground_state": {"method": "r²SCAN+rVV10", "program": "dft", "energy_above_hull_meV_per_atom": 147, "magnetic_order": "none"}, "notes_on_the_results": {"notes": ["More than 3.5 Å below the face, neighbouring atoms move 0.6 Å against each other as the slab relaxes, so it may no longer be a piece of this crystal. So its figures are unreliable, and none is given as a value.", "The remaining notes are on the crystal's structure and ground state.", "Spin–orbit coupling narrows the gap in r²SCAN+rVV10 little, if at all. In our tests on such compounds of Pb, Bi or Po, that gap was typically 20 to 30% narrower than HSE06's, which may itself be too wide."], "on_the_method": {"known_error": "None applies, since it gives no value."}}, "run_times": {"this_property": ["The learned potential PET-OMat, first guess at the structure, which DFT may not use (54 atoms): 23 s on 4 vCPUs (Intel Xeon).", "The learned potential PET-OMat, screening and relaxations of candidate slabs, 8 runs: from 7 s (at most 128 atoms) to 20 min (at most 200 atoms, 7 faces) on 16 vCPUs, summing to 49 min.", "r²SCAN+rVV10 single point, 20 runs: from 8 s (54 atoms, 20 k-points) to 13 min (270 atoms, 21 k-points, cell with vacuum) on 16 vCPUs, summing to 49 min.", "r²SCAN+rVV10 relaxation in a fixed cell, 5 runs (4 k-points, cell with vacuum): from 49 s (108 atoms, 15 steps) to 10 min (270 atoms, 10 steps) on 16 vCPUs, summing to 30 min.", "r²SCAN+rVV10 single point with band energies, 3 runs: from 22 s (54 atoms, 20 k-points, bands at 1 k-point) to 9.1 min (270 atoms, 4 k-points, bands at 14 k-points, cell with vacuum) on 16 vCPUs (Intel Xeon), summing to 15 min.", "HSE06 single point with band energies (54 atoms, 20 k-points, bands at 2 k-points): 2.0 min on 32 vCPUs (Intel Xeon).", "HSE06 single point (162 atoms, 1 k-point, cell with vacuum): 2.0 min on 16 vCPUs (Intel Xeon).", "Together these used 39 vCPU-hours.", "These runs were for 8 cuts of its faces together."]}}